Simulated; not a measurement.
{"formula": "BaCuAsS3", "space_group": "Pbam", "property": "electric field gradients and quadrupole couplings", "method": {"name": "r²SCAN", "program": "dft", "known_error": "In our tests on 74 crystals, 83 quadrupole couplings of various elements lay typically 10% from the measured ones, and within 25% four times in five, though small ones can be far off."}, "notes": ["The gradients are for atoms at rest. Vzz is the tensor's principal value of largest size. A coupling is the size of eQVzz/h, for the isotope's tabulated quadrupole moment Q (Stone, IAEA, INDC(NDS)-0833, 2021). A site's number counts its element's sites in the structure's order.", "The remaining notes are on the crystal's structure and ground state.", "r²SCAN puts Cu's and Ag's filled d levels too high, so such a compound's gap is typically 0.6 to 1.1 eV too narrow, and can close."], "structure": {"cell": {"a": 11.617, "b": 12.328, "c": 8.305}, "sites": [["Ba", "4g", 0.0047, 0.1687, 0], ["Ba", "4h", 0.1712, 0.5268, 0.5], ["Cu", "8i", 0.2381, 0.321, 0.2449], ["As", "4g", 0.2082, 0.5424, 0], ["As", "4h", 0.0097, 0.2239, 0.5], ["S", "4g", 0.2375, 0.7295, 0], ["S", "4h", 0.1886, 0.7777, 0.5], ["S", "8i", 0.0391, 0.3402, 0.2916], ["S", "8i", 0.1725, 0.9921, 0.2014]], "relaxed_in": "r²SCAN", "starting_structure": "a guess, made by putting other elements into another crystal's structure, and relaxing or resizing it with learned potentials"}, "values": {"sites": {"Ba1": {"Vzz_1e21_V_per_m2": -8.82, "asymmetry": 0.24, "isotope": "137Ba", "quadrupole_coupling_size_MHz": 50.3, "highest_NQR_line_MHz": 25.4}, "Ba2": {"Vzz_1e21_V_per_m2": 6.47, "asymmetry": 0.41, "isotope": "137Ba", "quadrupole_coupling_size_MHz": 36.9, "highest_NQR_line_MHz": 19.0}, "Cu": {"Vzz_1e21_V_per_m2": 2.03, "asymmetry": 0.42, "Vzz_axis": "at 37° to its shortest bond (to S)", "isotope": "63Cu", "quadrupole_coupling_size_MHz": 10.8, "highest_NQR_line_MHz": 5.56}, "As1": {"Vzz_1e21_V_per_m2": -18.4, "asymmetry": 0.13, "isotope": "75As", "quadrupole_coupling_size_MHz": 139, "highest_NQR_line_MHz": 69.4}, "As2": {"Vzz_1e21_V_per_m2": -18.6, "asymmetry": 0.11, "isotope": "75As", "quadrupole_coupling_size_MHz": 140, "highest_NQR_line_MHz": 69.9}, "S1": {"Vzz_1e21_V_per_m2": 14.5, "asymmetry": 0.71, "isotope": "33S", "quadrupole_coupling_size_MHz": 24.4, "highest_NQR_line_MHz": 13.2}, "S2": {"Vzz_1e21_V_per_m2": 15.1, "asymmetry": 0.62, "isotope": "33S", "quadrupole_coupling_size_MHz": 25.3, "highest_NQR_line_MHz": 13.4}, "S3": {"Vzz_1e21_V_per_m2": 15.2, "asymmetry": 0.37, "isotope": "33S", "quadrupole_coupling_size_MHz": 25.6, "highest_NQR_line_MHz": 13.1}, "S4": {"Vzz_1e21_V_per_m2": 14.9, "asymmetry": 0.5, "isotope": "33S", "quadrupole_coupling_size_MHz": 25.1, "highest_NQR_line_MHz": 13.1}}}, "ground_state": {"method": "r²SCAN", "program": "dft", "energy_above_hull_meV_per_atom": 0, "magnetic_order": "none"}, "notes_on_the_results": {"notes": ["By Löwdin's projections, Cu's d orbitals hold 9.79 electrons, and dxy + dx²−y² − (dxz + dyz)/2 − dz² is −0.01, with z along the axis of Vzz. These counts move charge from anions to cations, so they compare only between sites with like neighbours, and to about 0.03 electron. A positive imbalance makes Vzz more positive, but uneven p orbitals, which aren't counted, often outweigh it."]}, "run_times": {"this_property": ["r²SCAN single point with electric field gradients (48 atoms, 54 k-points): 73 s on 16 vCPUs (Intel Xeon).", "r²SCAN single point (48 atoms, 54 k-points): 83 s on 16 vCPUs (Intel Xeon).", "Together these used 42 vCPU-minutes."]}}